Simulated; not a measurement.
{"formula": "La3AlSi2", "space_group": "Pnma", "property": "relaxed structure and formation energy", "method": {"name": "r²SCAN", "program": "dft", "known_error": "On alloys and other crystals with few anions or none in our tests, it missed measured formation enthalpies by 0.05 eV per atom and volumes by 1.5% on average. Its competing phases and elements may have used any of our builds. Put on one zero, their energies agreed within 0.13 meV per atom in nine of ten, but about one magnetic run in fifty ended in another state."}, "notes": ["A learned potential took the relaxation's first steps, and DFT finished it. No distortion of lower symmetry was looked for, except any that an order of spins or orbitals brings, so the crystal may be unstable against one.", "The hull is built from a list of measured and predicted phases of these elements, in the same method. Most of those were relaxed by a learned potential and then loosely by DFT, which in a few left the potential's cell as it was.", "The states at the Fermi level are averaged over about 0.1 eV.", "A label such as La1 counts that element's sites, in the structure's order.", "The formation energy is relative to double hcp La, fcc Al and diamond Si.", "Our list of phases has no other structure of this formula, so none was compared.", "r²SCAN can give a metal moments that are too large, or that the real one lacks, and can choose the wrong order."], "caution": "Some of these results are doubtful; see the notes after them.", "structure": {"cell": {"a": 12.278, "b": 4.293, "c": 12.354}, "sites": [["La", "4c", 0.0629, 0.25, 0.1145], ["La", "4c", 0.1899, 0.25, 0.7962], ["La", "4c", 0.3803, 0.25, 0.0622], ["Al", "4c", 0.1374, 0.25, 0.3653], ["Si", "4c", 0.3035, 0.25, 0.4846], ["Si", "4c", 0.4613, 0.25, 0.8179]], "relaxed_in": "r²SCAN", "before_relaxation": {"source": "a calculated one from the Alexandria database", "space_group": "Pnma", "cell": {"a": 12.229, "b": 4.275, "c": 12.247}, "sites": [["La", "4c", 0.063, 0.25, 0.1143], ["La", "4c", 0.1952, 0.25, 0.7891], ["La", "4c", 0.3791, 0.25, 0.0611], ["Al", "4c", 0.1341, 0.25, 0.3666], ["Si", "4c", 0.3066, 0.25, 0.4809], ["Si", "4c", 0.4644, 0.25, 0.814]]}}, "values": {"formation_energy_eV_per_atom": -0.69, "energy_above_hull_meV_per_atom": 32, "cohesive_energy_eV_per_atom": 4.81, "band_gap_eV": 0.0, "states_at_fermi_level_per_eV_per_atom": 0.57, "unenhanced_sommerfeld_coefficient_mJ_per_K2_per_mol_of_atoms": 1.35, "density_g_per_cm3": 5.1, "volume_Å3_per_atom": 27.13, "magnetic_order": "antiferromagnetic", "kind_of_order_is_decided_in_this_method": false, "net_moment_μB_per_formula_unit": 0.0, "dimensions_of_bonding": 3, "is_polar": false, "nearest_neighbours_Å": {"Al–Si": 2.52, "La–Al": 3.14, "La–Si": 3.14}, "neighbours": {"La1": "5 Si (2 at 3.14, 2 at 3.32 and 1 at 3.41 Å), 1 Al at 3.23 Å and 5 La (2 at 3.87, 2 at 3.93 and 1 at 3.95 Å)", "La2": "2 Al at 3.14 Å, 4 Si (1 at 3.14, 2 at 3.17 and 1 at 3.34 Å) and 5 La (2 at 3.70, 2 at 3.93 and 1 at 4.03 Å)", "La3": "5 Si (1 at 3.18, 2 at 3.25 and 2 at 3.26 Å), 3 Al (2 at 3.25 and 1 at 3.28 Å) and 6 La (2 at 3.70, 3 at 3.95 and 1 at 4.03 Å)", "Al": "3 Si (1 at 2.52 and 2 at 2.53 Å) and 6 La at 3.14 to 3.28 Å", "Si1": "1 Al at 2.52 Å and 7 La at 3.14 to 3.41 Å [1 more La at 4.09 Å]", "Si2": "2 Al at 2.53 Å (116° apart) and 7 La at 3.14 to 3.34 Å"}, "lowest_mixture_of_other_formulas": [{"formula": "La4Si3", "space_group": "I-43d", "share_of_atoms": 0.467, "formation_energy_eV_per_atom": -0.762, "structure_is_by_analogy": true}, {"formula": "La3Al2Si2", "space_group": "Immm", "share_of_atoms": 0.467, "formation_energy_eV_per_atom": -0.718, "structure_is_by_analogy": true}, {"formula": "LaAl", "space_group": "Cmcm", "share_of_atoms": 0.067, "formation_energy_eV_per_atom": -0.466, "structure_is_from": "the Materials Project"}], "energy_above_that_mixture_meV_per_atom": 32}, "notes_on_the_results": {"notes": ["The relaxed crystal is itself among the listed phases, one from Alexandria.", "The magnetic order is undecided, since the lowest states are too close to rank with confidence."]}, "run_times": {"relaxation_and_ground_state": ["The learned potential PET-MAD, first guess at the structure, which DFT may not use (24 atoms): 11 s on 4 vCPUs (AMD EPYC).", "r²SCAN single point (24 atoms, 20 k-points, spin-polarised): 60 s on 4 vCPUs (AMD EPYC).", "r²SCAN single point, 16 runs: from 13 s (24 atoms, 84 k-points, light settings) to 1.8 min (24 atoms, 84 k-points, spin-polarised, light settings) on 16 vCPUs (AMD EPYC), summing to 16 min.", "r²SCAN relaxation (24 atoms, 81 k-points, spin-polarised, 6 steps): 89 s on 16 vCPUs (AMD EPYC).", "r²SCAN single point with band energies (24 atoms, 144 k-points, bands at 100 k-points, spin-polarised): 2.1 min on 16 vCPUs (AMD EPYC).", "Together these used 5.3 vCPU-hours."]}}